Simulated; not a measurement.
{"formula": "Ga2Se3", "space_group": "Cc", "property": "refractive index and optical absorption", "method": {"name": "r²SCAN by independent particles, moved to HSE06's gap, without excitons, local fields, phonons or spin–orbit coupling", "program": "our DFT code", "known_error": "In our tests on 54 crystals with direct gaps over 1.2 eV, it missed the refractive index measured below the gap by 3% on average, while Abbe numbers were about a quarter too high, and absorption near the edge was often only half the measured."}, "notes": ["The onsets share the error of HSE06's gap. In our tests on 150 semiconductors to which it gave 1 to 4 eV, HSE06 missed the measured gap by 0.3 eV on average, and was up to about 1 eV too narrow in ionic ones.", "The remaining notes are on the crystal's structure and ground state.", "The gap in r²SCAN is typically 20 to 30% too narrow, by our tests."], "caution": "The crystal's structure or ground state is in some doubt; see the notes after the results.", "structure": {"cell": {"a": 6.727, "b": 11.827, "c": 6.695, "beta": 108.64}, "sites": [["Ga", "4a", 0, 0.0852, 0], ["Ga", "4a", 0.0321, 0.2512, 0.5035], ["Se", "4a", 0.1341, 0.4146, 0.3634], ["Se", "4a", 0.145, 0.2566, 0.8899], ["Se", "4a", 0.1619, 0.0781, 0.3851]], "relaxed_in": "r²SCAN", "starting_structure": "a measured one from the Crystallography Open Database"}, "values": {"refractive_index_at_long_wavelengths": 2.62, "electronic_permittivity": 6.86, "refractive_index_at_589_nm": 2.9, "refractive_index_at_589_nm_by_polarisation": {"perpendicular to the bc plane": 2.84, "along b": 2.86, "along c": 2.99}, "birefringence_at_long_wavelengths": 0.021, "birefringence_at_589_nm": 0.152, "abbe_number": null, "onset_of_direct_absorption_at_1_per_μm_eV": 2.26, "onset_above_band_gap_eV": 0.15, "onset_of_direct_absorption_at_10_per_μm_eV": 2.91, "direct_absorption_at_589_nm_per_μm": 0, "efficiency_of_an_ideal_solar_cell_0.5_μm_thick_by_direct_absorption_percent": 16.5}, "measured": ["Measured on Ga2Se3 (phase not stated): electronic permittivity 8.9.", "Measured on Ga2Se3 (F-43m): refractive index 2.7 (Wemple-DiDomenico fit to the index from reflectance below the gap)."], "ground_state": {"method": "r²SCAN", "program": "our DFT code", "energy_above_hull_meV_per_atom": 0, "magnetic_order": "none"}, "notes_on_the_results": {"notes": ["Every transition is moved up by 0.49 eV, which makes the least direct gap 2.11 eV, as in HSE06. That is also its band gap.", "The transition across r²SCAN's least direct gap, at Γ, is allowed: its Kane energy 2|p|²/m is 2.6 eV, as a mean over polarisations.", "Some polarisation reaches 1 per μm at 2.14 eV, and at 2.66 eV all of them do, a spread of 0.52 eV.", "Up to 9 eV, the mean ε₂, smoothed, has peaks of 9.8 at 5.1 eV and 11 at 6.2 eV.", "The mean index rises by 0.2459 from 656 to 486 nm, for an Abbe number of 7.7, which doesn't count, since the crystal absorbs at or near those wavelengths.", "Sunlight (AM1.5G) offers 12.2 mA/cm² above the band gap of 2.11 eV, of which a film 500 nm thick on a mirror, with no reflection at its front, absorbs 9.9. With only the radiative loss of a perfect absorber with that gap, a film's efficiency would be 16.5%.", "The remaining notes are on the crystal's structure and ground state.", "Only estimates put some other structures of this formula higher, so one may still be lower. They rest partly on a stored DFT result in VASP's r²SCAN, shifted by a fit to the scale of our DFT code's r²SCAN, and partly on a structure that a learned potential relaxed, and DFT didn't."]}, "run_times": {"this_property": ["Our DFT code, HSE06 single point with band energies (10 atoms, 36 k-points, bands at 1 k-point): 79 s on 16 vCPUs (Intel Xeon).", "Our DFT code, r²SCAN single point with independent-particle optics, 2 runs (10 atoms, 80 k-points): 18 s (1 k-point for the optics, 18 empty bands) and 8.5 min (47 empty bands) on 4 vCPUs (AMD EPYC).", "Together these used 56 vCPU-minutes."]}}